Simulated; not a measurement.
{"formula": "CaFeGe2O6", "space_group": "P2_1/c", "property": "orbital make-up of the electronic states", "method": {"name": "r²SCAN+U (U = 2.5 eV on Fe), with Löwdin's projections of the states", "program": "our DFT code", "known_error": "In our tests on eleven compounds of Cr to Ni, VASP's U, which acts on other orbitals than our DFT code's, gave the d states 1 to 9 points more of the valence edge, in one made the lowest empty state another band's, and moved the d states' centre up by up to 0.4 eV and the anion's p down by up to 0.6 in the five where those were compared, while another choice of orbitals often changes a share by 10 to 60% of itself."}, "notes": ["Our DFT code projects the states on free atoms' orbitals, made orthogonal by Löwdin's method, and our own script averages over energy, so counts and shares are approximate.", "A shell's centre is the mean energy of the middle 80% of its filled states, over all its element's atoms, and its marks are the means around their 10% and 90% points. Its count includes its share of the bonds, so a formally empty shell has one too.", "What a shell has below the lowest energy that is counted, as in the 2s bands of N, O and F, is left out, so its count can be short.", "Energies are from the valence-band top, and states are counted down to −12 eV, or −17 for Ge 4s. A shell may have gaps between its marks, so its centre is a mean and needn't be a level. Weight in a distant band can pull a mark far out, and the centre too.", "The U lowers the filled states of the shell that it acts on and raises the empty ones, so these figures depend on its size.", "The shares of the highest filled and the lowest empty state are means over any states that are degenerate with them. Those within 0.3 eV can differ, since a flatter band nearby can outweigh that state.", "The empty d shell of Ca is projected on for the shares, and not for the counts.", "The d shell of Ca is wide enough to take in part of the neighbours' states, so its weight in the filled states can be too high.", "The remaining notes are on the crystal's structure and ground state.", "In our tests on oxides, the gap in r²SCAN with a U missed measured ones by 0.5 eV on average, and was about as often too wide as too narrow.", "r²SCAN+U can choose the wrong magnetic order, or give one to a crystal that really has none."], "caution": "Some of these results are doubtful; see the notes after them.", "structure": {"cell": {"a": 10.326, "b": 9.088, "c": 5.266, "beta": 104.85}, "sites": [["Ca", "4e", 0.225, 0.0501, 0.0353], ["Fe", "4e", 0.2648, 0.663, 0.0372], ["Ge", "4e", 0.0146, 0.1486, 0.4022], ["Ge", "4e", 0.4558, 0.1519, 0.6822], ["O", "4e", 0.0821, 0.525, 0.8522], ["O", "4e", 0.1049, 0.2449, 0.6898], ["O", "4e", 0.1463, 0.6715, 0.3089], ["O", "4e", 0.3611, 0.0083, 0.7445], ["O", "4e", 0.371, 0.6459, 0.74], ["O", "4e", 0.3983, 0.194, 0.3386]], "relaxed_in": "r²SCAN+U (U = 2.5 eV on Fe)", "starting_structure": "a calculated one from the Materials Project"}, "values": {"filled_shells": {"Fe 3d": {"electrons_per_atom": 6.2, "centre_eV": -3.26, "lower_mark_eV": -6.1, "upper_mark_eV": -0.3}, "Ge 4s": {"electrons_per_atom": 0.6, "centre_eV": -9.17, "lower_mark_eV": -10.3, "upper_mark_eV": -6.7}, "Ge 4p": {"electrons_per_atom": 1.0, "centre_eV": -6.17, "lower_mark_eV": -7.7, "upper_mark_eV": -3.9}, "O 2p": {"electrons_per_atom": 5.1, "centre_eV": -4.42, "lower_mark_eV": -7.5, "upper_mark_eV": -2.5}}, "shares_within_0.3_eV_of_the_valence_band_top_percent": {"Fe 3d": 90, "O 2p": 7, "Ca 3d": 1, "Ge 4s": 1, "the rest": 1}, "shares_within_0.3_eV_of_the_conduction_band_bottom_percent": {"Ge 4s": 24, "O 2p": 14, "Fe 3d": 1, "Ge 4p": 1, "the rest": 58}, "shares_of_the_highest_filled_state_percent": {"Fe 3d": 90, "O 2p": 8, "Ca 3d": 1, "the rest": 1}, "shares_of_the_lowest_empty_state_percent": {"Ge 4s": 24, "O 2p": 12, "Fe 3d": 1, "the rest": 63}}, "ground_state": {"method": "r²SCAN+U", "program": "our DFT code", "energy_above_hull_meV_per_atom": 24, "magnetic_order": "antiferromagnetic"}, "notes_on_the_results": {"notes": ["The rest of the states lies in shells that aren't named, such as most elements' outer s, or in no orbital, as between the atoms. At the conduction-band bottom it is so large that the named shells are a poor description. Most metals' empty p shells aren't projected on, so their neighbours' counts and shares take in part of that weight.", "The remaining notes are on the crystal's structure and ground state.", "Started from a learned potential's guess instead, DFT relaxes the crystal into another form, with space group P2_1/c and 12.16 Å³ per atom, which is 18 meV per atom lower.", "Another structure of this formula, one from the Materials Project in space group C2/c, lies 18 meV per atom below the crystal.", "The electrons with a U may settle in several states, and this is the lowest that a search found in this cell."]}, "run_times": {"this_property": ["Our DFT code, r²SCAN+U single point with density of states, 2 runs (40 atoms, 45 k-points, 396-point k-mesh for the density of states, spin-polarised): 12 to 17 min each on 16 vCPUs (Intel Xeon).", "Of these, the runs added for the analysis of the shells (methods run: r²SCAN+U) used 4.5 vCPU-hours.", "Of these, the runs added for the analysis of the band edges (methods run: r²SCAN+U) used 3.1 vCPU-hours.", "A calculation may also rest on runs that weren't added for it."]}}